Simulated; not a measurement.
{"formula": "CrTi(PO4)2", "space_group": "P1", "property": "magnetic ground state among collinear orders", "method": {"name": "r²SCAN+U (U = 1 eV on Cr and 1.4 eV on Ti)", "program": "dft", "known_error": "On oxides and halides with a U in our tests, it told rightly whether a magnet has a net moment or is an antiferromagnet in 158 of 184, missed measured ordered moments by 0.3 μB on average, and gave an order to 10 of 11 that really have none. Its competing phases and elements may have used any of our builds. Put on one zero, their energies agreed within 0.13 meV per atom in nine of ten, but about one magnetic run in fifty ended in another state."}, "notes": ["The moments are spins alone, and a site's is that within a sphere whose radius is about 0.4 of its atom's shortest bond.", "A label such as Cr1 counts that element's sites, in the structure's order.", "In our tests on oxides, the gap in r²SCAN with a U missed measured ones by 0.5 eV on average, and was about as often too wide as too narrow."], "caution": "Some of these results are doubtful; see the notes after them.", "values": {"magnetic_order": "antiferromagnetic", "kind_of_order_is_decided_in_this_method": false, "net_moment_μB_per_formula_unit": 0.0, "site_moments_μB": {"Cr1": [3.25, -3.25], "Cr2": [2.4, -2.4], "Cr3": [3.22, -3.22], "Ti2": [0.03, -0.03], "Ti3": [0.66, -0.66]}, "list_of_orders": [{"order": "the ground state's order (spins opposed in all of the Cr2–Cr3 pairs at 2.96 Å, none of the Cr1–Cr2 pairs at 4.97 Å, 1/3 of the Cr1–Ti3 pairs at 4.97 Å, all of the Cr1–Cr2 pairs at 4.99 Å, none of the Cr2–Ti3 pairs at 5.00 Å and all at 5.04 Å)", "energy_meV_per_magnetic_atom": -18.2}, {"order": "spins opposed in all of the Cr2–Cr3 pairs at 2.96 Å, all of the Cr1–Cr2 pairs at 4.97 Å, none of the Cr1–Ti3 pairs at 4.97 Å, all of the Cr1–Cr2 pairs at 4.99 Å, all of the Cr2–Ti3 pairs at 5.00 Å and all at 5.04 Å", "energy_meV_per_magnetic_atom": -18.1}, {"order": "spins opposed in all of the Cr2–Cr3 pairs at 2.96 Å, half of the Cr1–Cr2 pairs at 4.97 Å, 1/3 of the Cr1–Ti3 pairs at 4.97 Å, none of the Cr1–Cr2 pairs at 4.99 Å, all of the Cr2–Ti3 pairs at 5.00 Å and none at 5.04 Å", "energy_meV_per_magnetic_atom": -18.0}, {"order": "parallel spins", "energy_meV_per_magnetic_atom": 0}]}, "structure": {"cell": {"a": 8.447, "b": 8.545, "c": 8.586, "alpha": 60.31, "beta": 61.48, "gamma": 59.45}, "sites": [["Cr", "1a", 0, 0, 0], ["Cr", "1a", 0.0794, 0.6383, 0.6393], ["Cr", "1a", 0.5037, 0.4946, 0.5021], ["Ti", "1a", 0.4381, 0.854, 0.8525], ["Ti", "1a", 0.5611, 0.1437, 0.1471], ["Ti", "1a", 0.9253, 0.3593, 0.3576], ["P", "1a", 0.2362, 0.2486, 0.9608], ["P", "1a", 0.2449, 0.5474, 0.2505], ["P", "1a", 0.2574, 0.9469, 0.5382], ["P", "1a", 0.7453, 0.0416, 0.4625], ["P", "1a", 0.756, 0.453, 0.7541], ["P", "1a", 0.7671, 0.7544, 0.0279], ["O", "1a", 0.0703, 0.1052, 0.5073], ["O", "1a", 0.0588, 0.3031, 0.1176], ["O", "1a", 0.0607, 0.5164, 0.3121], ["O", "1a", 0.2334, 0.7429, 0.0866], ["O", "1a", 0.227, 0.0848, 0.9353], ["O", "1a", 0.2578, 0.9223, 0.7277], ["O", "1a", 0.2587, 0.4086, 0.7708], ["O", "1a", 0.2821, 0.7497, 0.5494], ["O", "1a", 0.2768, 0.5485, 0.4125], ["O", "1a", 0.4314, 0.9964, 0.3759], ["O", "1a", 0.4207, 0.1783, 1.0094], ["O", "1a", 0.4209, 0.3847, 0.1812], ["O", "1a", 0.5763, 0.6107, 0.8277], ["O", "1a", 0.5807, 0.828, 0.9812], ["O", "1a", 0.5698, 0.9923, 0.621], ["O", "1a", 0.7236, 0.45, 0.5934], ["O", "1a", 0.7191, 0.2376, 0.4554], ["O", "1a", 0.7448, 0.5934, 0.2172], ["O", "1a", 0.7428, 0.0717, 0.2714], ["O", "1a", 0.7755, 0.9161, 0.0576], ["O", "1a", 0.7689, 0.2562, 0.9166], ["O", "1a", 0.9375, 0.4876, 0.6937], ["O", "1a", 0.9436, 0.703, 0.8688], ["O", "1a", 0.9323, 0.8821, 0.4905]], "relaxed_in": "r²SCAN+U (U = 1 eV on Cr and 1.4 eV on Ti)", "starting_structure": "a calculated one from the Materials Project"}, "ground_state": {"method": "r²SCAN+U", "program": "dft", "energy_above_hull_meV_per_atom": 33}, "notes_on_the_results": {"notes": ["By their coarse meshes of k-points, the list's energies can be several meV off.", "The magnetic order is undecided, since the lowest states are too close to rank with confidence. One of them has a net moment of 1.3 μB per formula unit, and the values are for another. Spins are opposed in all of the Cr3–Ti3 pairs at 2.93 Å and in all of the Cr2–Cr3 pairs at 2.94 Å.", "This is the lowest state found from 64 collinear starts. The list's distances and energies, per magnetic atom, are from rougher runs with fewer k-points, on the structure relaxed from parallel spins. With the two compared states relaxed and with the full k-points, this state lies 21 meV per magnetic atom below parallel spins. The list leaves out further states, from −18.0 up. The atoms that count as magnetic here are all of the Cr and 1/3 of the Ti.", "The electrons with a U may settle in several states, and this is the lowest that a search found in this cell."]}}